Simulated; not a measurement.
{"formula": "Bi2O3", "space_group": "P2_1/c", "property": "relaxed structure and ground state", "method": {"name": "SCAN", "program": "VASP 6.6.1", "in_general": "The crystal is relaxed with density functional theory in VASP, a plane-wave PAW code, using SCAN, a meta-GGA functional, with spin. DFT starts from a learned potential's guess (PET-MAD or PET-OMat) where that lies near the starting structure, and from the starting structure too where the guess goes far. A few collinear magnetic orders are tried wherever a moment survives, and the relaxation keeps the starting symmetry unless such an order lowers it. All this is at 0 K, for perfectly ordered crystals, without zero-point energy, spin–orbit coupling, a Hubbard U or long-range dispersion forces. VASP gives the energies, forces and stresses, and our own optimiser moves the atoms and the cell, with the stress corrected for the finite cutoff.", "caveats": ["Spin–orbit coupling, which is left out, may narrow this gap. In our tests on 266 insulators with bismuth, pooled over methods from PBE and r²SCAN to hybrids and G₀W₀, it took 0.45 eV off the gap in the median, and up to 1.7."]}, "structure": {"cell": {"a": 5.854, "b": 8.155, "c": 7.485, "beta": 112.8}, "sites": [["Bi", "4e", 0.022, 0.1843, 0.3625], ["Bi", "4e", 0.4583, 0.5445, 0.7237], ["O", "4e", 0.232, 0.5305, 0.9893], ["O", "4e", 0.2654, 0.548, 0.3743], ["O", "4e", 0.2769, 0.1977, 0.2073]], "relaxed_in": "SCAN", "starting_structure": "a measured one from the Crystallography Open Database", "before_relaxation": {"space_group": "P2_1/c", "cell": {"a": 5.844, "b": 8.157, "c": 7.503, "beta": 112.97}, "sites": [["Bi", "4e", 0.0227, 0.1837, 0.3615], ["Bi", "4e", 0.4599, 0.5426, 0.7238], ["O", "4e", 0.232, 0.5283, 0.9894], ["O", "4e", 0.2649, 0.5477, 0.3728], ["O", "4e", 0.2771, 0.1957, 0.2074]]}}, "values": {"volume_Å3_per_atom": 16.47, "density_g_per_cm3": 9.4, "formation_energy_eV_per_atom": -1.136, "band_gap_eV": 2.51, "least_direct_gap_eV": 2.73, "magnetic_order": "none"}, "measured": ["Measured at an unlisted temperature: a = 5.844 Å, b = 8.157 Å, c = 7.503 Å and β = 112.97° (Ivanov et al., Powder Diffraction 16, 227, 2001; COD 1526458). The relaxed volume is the same. In the measured cell, the relaxed fractional coordinates put every atom within 0.02 Å of its measured place."], "notes_on_the_results": {"notes": ["Relaxed Bi₂O₃: space group P2_1/c, 20 atoms in the primitive cell, 16.47 Å³ per atom, 9.40 g/cm³", "Neighbours: Bi1 has 5 O (3 at 2.14 to 2.22 and 2 at 2.51 to 2.61 Å). Bi2 has 6 O at 2.15 to 2.79 Å. O1 has 4 Bi at 2.14 to 2.79 Å. O2 has 3 Bi (1 at 2.15, 1 at 2.21 and 1 at 2.41 Å). O3 has 4 Bi (2 at 2.22, 1 at 2.54 and 1 at 2.61 Å, the nearest two 109° apart). The shortest Bi–Bi distance is 3.44 Å.", "Formation energy: −1.136 eV per atom, from rhombohedral Bi (space group R-3m) and O₂ molecules.", "Magnetism: no moments survive from a start with parallel spins.", "Band gap (SCAN): 2.51 eV, indirect, from a point near k = (0.14, 0, −0.52) to Γ. The least direct gap is 2.73 eV, at a point near k = (0.28, 0, 0.26). Spin–orbit coupling, which is left out, may narrow this gap. In our tests on 266 insulators with bismuth, pooled over methods from PBE and r²SCAN to hybrids and G₀W₀, it took 0.45 eV off the gap in the median, and up to 1.7. Here k is in the reciprocal axes of the conventional cell."]}, "run_times": {"this_calculation": ["VASP, SCAN single point (20 atoms, 20 k-points, spin-polarised, light settings): 7.7 min on 4 vCPUs (AMD EPYC).", "VASP, SCAN single point (20 atoms, 72 k-points): 4.7 min on 16 vCPUs (AMD EPYC).", "The learned potential PET-OMat, finite-difference Hessian to precondition DFT's relaxation (20 atoms): 9 s on 4 vCPUs (AMD EPYC).", "VASP, SCAN relaxation (20 atoms, 20 k-points, 7 steps): 12 min on 16 vCPUs (Intel Xeon).", "VASP, SCAN single point with band energies (20 atoms, 36 k-points, bands at 115 k-points): 21 min on 16 vCPUs (AMD EPYC).", "Together these used 11 vCPU-hours."]}}